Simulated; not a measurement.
{"formula": "Sr2MnTiO6", "space_group": "P4/mmm", "property": "refractive index and optical absorption", "method": {"name": "r²SCAN+U by independent particles, moved to HSE06's gap, without excitons, local fields, phonons or spin–orbit coupling", "program": "dft", "known_error": "We have no test on magnets, and in our tests on 54 other crystals with direct gaps over 1.2 eV, it missed the refractive index measured below the gap by 3% on average."}, "notes": ["In a magnet one shift for all transitions is crude, and those within an ion's own shell, which colour many such crystals, are missing.", "The onsets share the error of HSE06's gap. In our tests on 44 magnetic insulators of 3d metals, HSE06 missed the measured gap, mostly an edge of absorption, by 0.7 eV on average, and was usually too wide.", "The remaining notes are on the crystal's structure and ground state.", "In our tests on oxides, the gap in r²SCAN with a U missed measured ones by 0.5 eV on average, and was about as often too wide as too narrow.", "r²SCAN+U can choose the wrong magnetic order, or give one to a crystal that really has none."], "values": {"refractive_index_at_long_wavelengths": 2.36, "electronic_permittivity": 5.55, "refractive_index_at_589_nm": 2.51, "refractive_index_at_589_nm_by_polarisation": {"across c": 2.48, "along c": 2.57}, "birefringence_at_long_wavelengths": 0.042, "birefringence_at_589_nm": 0.09, "abbe_number": null, "onset_of_direct_absorption_at_1_per_μm_eV": 2.83, "onset_above_band_gap_eV": 0.49, "onset_of_direct_absorption_at_10_per_μm_eV": 3.26, "direct_absorption_at_589_nm_per_μm": 0, "efficiency_of_an_ideal_solar_cell_0.5_μm_thick_by_direct_absorption_percent": 5.5}, "structure": {"cell": {"a": 5.441, "c": 3.863}, "sites": [["Sr", "2e", 0, 0.5, 0.5], ["Mn", "1a", 0, 0, 0], ["Ti", "1c", 0.5, 0.5, 0], ["O", "1b", 0, 0, 0.5], ["O", "1d", 0.5, 0.5, 0.5], ["O", "4j", 0.2461, 0.2461, 0]], "relaxed_in": "r²SCAN+U (U = 1.7 eV on Mn and 1.4 eV on Ti)", "starting_structure": "a calculated one from the Materials Project"}, "ground_state": {"method": "r²SCAN+U", "program": "dft", "energy_above_hull_meV_per_atom": 10, "magnetic_order": "antiferromagnetic"}, "notes_on_the_results": {"notes": ["Every transition is moved up by 1.08 eV, which makes the least direct gap 2.34 eV, as in HSE06. That is also its band gap.", "The transition across r²SCAN+U's least direct gap is forbidden or nearly so: its Kane energy 2|p|²/m is under 0.01 eV. The first transition at that point whose mean Kane energy is 1 eV or more lies 0.93 eV higher.", "Direct absorption that is under 1 per μm, but can still matter in a thick piece, begins at the least direct gap of 2.34 eV.", "The polarisations' onsets lie close together: their spread, from where one reaches 1 per μm to where all do, is 0.06 eV.", "Up to 9 eV, the mean ε₂, smoothed by 0.1 eV, has peaks of 8.1 at 5.4 eV and 2.5 at 8.3 eV.", "The mean index rises by 0.1610 from 656 to 486 nm, for an Abbe number of 9.4, which doesn't count, since the crystal absorbs at or near those wavelengths.", "Sunlight (AM1.5G) offers 8.4 mA/cm² above the band gap of 2.34 eV, of which a film 500 nm thick on a mirror, with no reflection at its front, absorbs 3.0. With only the radiative loss of a perfect absorber with that gap, a film's efficiency would be 5.5%.", "The remaining notes are on the crystal's structure and ground state.", "The crystal lies 10 meV per atom above another structure of this formula, one from the Materials Project in space group Fm-3m."]}, "run_times": {"this_property": ["HSE06 single point with band energies (20 atoms, 3×3×3 k-mesh, bands at 4 k-points, spin-polarised): 30 s on 16 vCPUs (AMD EPYC).", "r²SCAN+U single point with independent-particle optics (20 atoms, 192 k-points, 48-point k-mesh for the optics, 176 bands, k·p interpolation between the k-points, spin-polarised): 66 s on 16 vCPUs (AMD EPYC).", "r²SCAN+U single point with independent-particle optics (20 atoms, 192 k-points, 1 k-point for the optics, 66 empty bands, spin-polarised): 20 s on 16 vCPUs (AMD EPYC).", "Together these used 31 vCPU-minutes."]}}